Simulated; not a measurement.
{"formula": "Cs2Pd(N3)4", "space_group": "P2_1/c", "property": "point defect", "of": {"defect": "P on N's site", "site": ["N", "4e", 0.1585, 0.6794, 0.6265]}, "method": {"name": "HSE06 supercell at one k-point, with the atoms held where r²SCAN left them after a search in PBEsol, and corrected for its size", "program": "VASP 6.6.1, with our DFT code for the band gap and the permittivities, and pydefect 0.10.1 for the correction", "known_error": "This sort of defect wasn't checked systematically, but donors' levels deeper than 0.1 eV were 0.3 eV from measured ones on average, and anion vacancies' 0.5 eV; it binds localised holes less deeply than our study in r²SCAN, by up to 2 eV in the widest gaps."}, "notes": ["An electron that might trap itself beside it wasn't sought.", "The remaining notes are on the crystal's structure and ground state.", "r²SCAN makes azides too stable beside N₂. So an azide can seem stable though the real one would release energy by giving off N₂.", "The gap in r²SCAN is typically 20 to 30% too narrow, by our tests."], "caution": "Some of these results are doubtful; see the notes after them.", "values": {"stable_charges": null, "transition_levels": null}, "structure": {"cell": {"a": 7.158, "b": 7.331, "c": 11, "beta": 104.83}, "sites": [["Cs", "4e", 0.2901, 0.161, 0.3184], ["Pd", "2a", 0, 0, 0], ["N", "4e", 0.1336, 0.5731, 0.3649], ["N", "4e", 0.1585, 0.6794, 0.6265], ["N", "4e", 0.1928, 0.6685, 0.0993], ["N", "4e", 0.2343, 0.5198, 0.0825], ["N", "4e", 0.2935, 0.6348, 0.3887], ["N", "4e", 0.4471, 0.6945, 0.4025]], "relaxed_in": "r²SCAN", "starting_structure": "a calculated one from the Open Quantum Materials Database"}, "ground_state": {"method": "r²SCAN", "program": "our DFT code", "energy_above_hull_meV_per_atom": 285, "magnetic_order": "none"}, "notes_on_the_results": {"notes": ["Charges from +2 to −2 were calculated, in a supercell of 60 atoms whose images lie 10.2 Å apart. There, at one mean-value k-point, away from Γ, VASP relaxed 16 defect structures with PBEsol, and then, with r²SCAN, the best at each charge that the defect held. A relaxation stops, often at its first step in the second functional, once it is predicted to gain under 4 meV more in the first or 8 meV in the second, and that gain is counted. One that runs out of steps may have up to 50 meV left. The size correction (after Kumagai and Oba) uses a static permittivity of 4.9 to 9.6 by axis. Of three sites it is on the one that is lowest at a charge of 0, by 0.22 and 0.81 eV in PBEsol. Its other charges were started only there, and on another site its levels may differ. Of the six sites that N has, only three were calculated.", "VASP then ran HSE06 on five of the defect's structures and on the perfect cell, with the atoms held. Those are the states that were stable in r²SCAN or might become so, and the hybrid hasn't tested any other charge. The valence-band top is the perfect cell's highest level, moved by r²SCAN's step from its k-point to the true top, and the gap of 3.0 eV is HSE06's by our DFT code.", "Its levels in HSE06 aren't settled, since not every run finished soundly.", "Counting from the valence-band top, the study from r²SCAN's energies, in the same gap, has (+1/0) at 0.91 eV. That study's energy at a charge of +1 isn't plain r²SCAN's, whose self-interaction tends to spread a carrier. The trapped hole's energy is taken from its orbital, as calculated in the same structure without that carrier.", "These further numbers aren't settled. By HSE06's own states, at +1 and 0, (+1/0) lies 0.51 eV above the valence-band top."]}, "run_times": {"this_property": ["Our DFT code, r²SCAN single point (30 atoms, 24 k-points): 10 s on 4 vCPUs (AMD EPYC).", "Our DFT code, HSE06 single point with band energies (30 atoms, 24 k-points, bands at 2 k-points): 3.3 min on 32 vCPUs (Intel Xeon).", "Our DFT code, r²SCAN single point with band energies (30 atoms, 36 k-points, bands at 4 k-points): 7 s on 16 vCPUs (Intel Xeon).", "Our DFT code, r²SCAN DFPT Γ-point phonons, permittivity and Born charges with their ground state (30 atoms, 24 k-points, further k-points of its own for the field's response): 2.8 min on 16 vCPUs (Intel Xeon).", "pydefect, finite-size charge corrections, 32 runs: 2 to 8 s each on 4 vCPUs, summing to 2.0 min.", "Its runs, timed or not, include those on the perfect crystal, and the semilocal search for the defect's structures."]}}